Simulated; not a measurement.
{"formula": "SrHfGe2O7", "space_group": "C2", "property": "relaxed structure and formation energy", "method": {"name": "r²SCAN", "program": "dft", "known_error": "On oxides and halides in our tests, it missed measured formation enthalpies by 0.07 eV per atom and volumes by 1% on average. Its competing phases and elements may have used any of our builds. Put on one zero, their energies agreed within 0.13 meV per atom in nine of ten, but about one magnetic run in fifty ended in another state."}, "notes": ["A learned potential took the relaxation's first steps, and DFT finished it. No distortion of lower symmetry was looked for, except any that an order of spins or orbitals brings, so the crystal may be unstable against one.", "The values with spin–orbit coupling rest on a further run, with no atom moved. All the others leave it out.", "The hull is built from a list of measured and predicted phases of these elements, in the same method. Most of those were relaxed by a learned potential and then loosely by DFT, which in a few left the potential's cell as it was.", "In our tests the cohesive energies of 22 transition metals missed by 0.4 eV per atom on average, and a compound carries its elements' errors in proportion.", "A label such as O1 counts that element's sites, in the structure's order.", "The formation energy is relative to fcc Sr (ferromagnetic in r²SCAN, unlike the real metal; the moments lower that metal by about 8 meV per Sr atom), hcp Hf, diamond Ge and O₂ molecules.", "Our list of phases has no other structure of this formula, so none was compared.", "The gap in r²SCAN is typically 20 to 30% too narrow, by our tests."], "structure": {"cell": {"a": 7.2, "b": 8.835, "c": 4.846, "beta": 100.15}, "sites": [["Sr", "2a", 0, 0, 0], ["Hf", "2a", 0, 0.5949, 0], ["Ge", "4c", 0.2165, 0.2713, 0.4275], ["O", "2b", 0, 0.1935, 0.5], ["O", "4c", 0.1224, 0.7771, 0.2628], ["O", "4c", 0.1758, 0.439, 0.235], ["O", "4c", 0.2169, 0.6284, 0.7846]], "relaxed_in": "r²SCAN", "before_relaxation": {"source": "a calculated one from the Open Quantum Materials Database", "space_group": "C2", "cell": {"a": 7.206, "b": 8.837, "c": 4.835, "beta": 100.1}, "sites": [["Sr", "2a", 0, 0, 0], ["Hf", "2a", 0, 0.5939, 0], ["Ge", "4c", 0.217, 0.2706, 0.4281], ["O", "2b", 0, 0.1886, 0.5], ["O", "4c", 0.1193, 0.7769, 0.2622], ["O", "4c", 0.1755, 0.4398, 0.2363], ["O", "4c", 0.2174, 0.6268, 0.787]]}}, "values": {"formation_energy_eV_per_atom": -2.682, "energy_above_hull_meV_per_atom": 10, "cohesive_energy_eV_per_atom": 5.94, "band_gap_eV": 4.54, "gap_is_direct": true, "least_direct_gap_eV": 4.54, "density_g_per_cm3": 5.73, "volume_Å3_per_atom": 13.79, "magnetic_order": "none", "formation_energy_with_spin_orbit_eV_per_atom": -2.68, "band_gap_with_spin_orbit_eV": 4.54, "least_direct_gap_with_spin_orbit_eV": 4.54, "dimensions_of_bonding": 3, "is_polar": true, "nearest_neighbours_Å": {"Ge–O": 1.73, "Hf–O": 2.05, "Sr–O": 2.4}, "neighbours": {"Sr": "8 O (4 at 2.40 to 2.42 and 4 at 2.82 to 2.97 Å)", "Hf": "6 O (2 at 2.05, 2 at 2.07 and 2 at 2.14 Å) [HfO₆ octahedron, angles 82 to 105°]", "Ge": "4 O (1 at 1.73, 2 at 1.75 and 1 at 1.79 Å) [GeO₄ tetrahedron, angles 100 to 118°]", "O1": "2 Ge at 1.79 Å (135° apart) and 2 Sr at 2.97 Å", "O2 and O4": "1 Ge at 1.73 to 1.75 Å, 1 Hf at 2.05 to 2.14 Å (Ge–O–Hf 130 to 136°) and 1 Sr at 2.40 to 2.42 Å", "O3": "1 Ge at 1.75 Å, 1 Hf at 2.07 Å (Ge–O–Hf 152°) and 1 Sr at 2.82 Å"}, "shortest_distances_of_other_pairs_Å": {"Ge–Ge": 3.31, "Sr–Ge": 3.37, "Hf–Ge": 3.51, "Sr–Hf": 3.58}, "lowest_mixture_of_other_formulas": [{"formula": "SrHfGeO5", "space_group": "C2/c", "share_of_atoms": 0.545, "formation_energy_eV_per_atom": -3.018, "structure_is_from": "Alexandria"}, {"formula": "SrGe4O9", "space_group": "P321", "share_of_atoms": 0.318, "formation_energy_eV_per_atom": -2.076, "structure_is_from": "the Materials Project"}, {"formula": "HfGeO4", "space_group": "I4_1/a", "share_of_atoms": 0.136, "formation_energy_eV_per_atom": -2.828, "structure_is_from": "the Materials Project"}], "energy_above_that_mixture_meV_per_atom": 10}, "notes_on_the_results": {"notes": ["Through its 8 O, Sr shares edges with 3 Hf and 2 Ge, and corners with 2 Sr and 6 Ge. Through its 6 O, Hf shares edges with 3 Sr, and corners with 6 Ge. Through its 4 O, Ge shares an edge with 1 Sr, and corners with 3 Sr, 3 Hf and 1 Ge (Ge–O–Ge 135°).", "The relaxed crystal is itself among the listed phases, one from OQMD.", "No moments survive from a start with parallel spins.", "The band gap is direct, at Γ."]}, "run_times": {"relaxation_and_ground_state": ["The learned potential PET-MAD, first guess at the structure, which DFT may not use (11 atoms): 13 s on 4 vCPUs (AMD EPYC).", "r²SCAN single point, 3 runs (11 atoms): from 6 s (48 k-points) to 26 s (288 k-points) on 4 vCPUs (AMD EPYC), summing to 49 s.", "r²SCAN relaxation (11 atoms, 64 k-points, 6 steps): 22 s on 4 vCPUs (AMD EPYC).", "r²SCAN single point with band energies (11 atoms, 64 k-points, bands at 131 k-points): 10 s on 16 vCPUs (AMD EPYC).", "r²SCAN single point with band energies (11 atoms, 64 k-points, bands at 5 k-points): 10 s on 4 vCPUs (AMD EPYC).", "r²SCAN+SOC single point with band energies (11 atoms, 48 k-points, bands at 10 k-points): 12 s on 16 vCPUs (AMD EPYC).", "Together these used 12 vCPU-minutes."]}}